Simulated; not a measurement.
{"formula": "CaInIrO6", "space_group": "P-31c", "property": "relaxed structure and formation energy", "method": {"name": "r²SCAN", "program": "Our DFT code, and our DFT code for spin–orbit coupling, in r²SCAN's locally collinear form", "known_error": "On oxides and halides in our tests, it missed measured formation enthalpies by 0.07 eV per atom and volumes by 1% on average. Its competing phases and elements may have used any of our builds. Put on one zero, their energies agreed within 0.13 meV per atom in nine of ten, but about one magnetic run in fifty ended in another state."}, "notes": ["A learned potential took the relaxation's first steps, and DFT finished it. No distortion of lower symmetry was looked for, except any that an order of spins or orbitals brings, so the crystal may be unstable against one.", "The values with spin–orbit coupling rest on a further run, with no atom moved and the spins started along c. All the others leave it out. In our tests on six compounds, our DFT code and VASP differed by 0.01 eV per atom on average in the coupling's effect on the formation energy.", "The hull is built from a list of measured and predicted phases of these elements, in the same method. Most of those were relaxed by a learned potential and then loosely by DFT, which in a few left the potential's cell as it was.", "In our tests the cohesive energies of 22 transition metals missed by 0.4 eV per atom on average, and a compound carries its elements' errors in proportion.", "The states at the Fermi level are averaged over about 0.1 eV.", "Our list of phases has no other structure of this formula, so none was compared.", "Without a U, r²SCAN can turn an insulating oxide or halide with moments into a metal.", "The magnetic orders were compared without spin–orbit coupling, which is strong on Ir, and can change which is lowest.", "r²SCAN can give a metal moments that are too large, or that the real one lacks, and can choose the wrong order."], "caution": "Some of these results are doubtful; see the notes after them.", "structure": {"cell": {"a": 5.391, "c": 9.562}, "sites": [["Ca", "2b", 0, 0, 0], ["In", "2c", "1/3", "2/3", 0.25], ["Ir", "2d", "2/3", "1/3", 0.25], ["O", "12i", 0.0361, 0.3825, 0.638]], "relaxed_in": "r²SCAN", "before_relaxation": {"source": "a calculated one from the Alexandria database", "space_group": "P-31c", "cell": {"a": 5.456, "c": 9.714}, "sites": [["Ca", "2b", 0, 0, 0], ["In", "2c", "1/3", "2/3", 0.25], ["Ir", "2d", "2/3", "1/3", 0.25], ["O", "12i", 0.0362, 0.3803, 0.6387]]}}, "values": {"formation_energy_eV_per_atom": -1.494, "energy_above_hull_meV_per_atom": 120, "cohesive_energy_eV_per_atom": 4.68, "band_gap_eV": 0.0, "states_at_fermi_level_per_eV_per_atom": 0.37, "unenhanced_sommerfeld_coefficient_mJ_per_K2_per_mol_of_atoms": 0.86, "density_g_per_cm3": 6.11, "volume_Å3_per_atom": 13.37, "magnetic_order": "ferromagnetic", "kind_of_order_is_decided_in_this_method": true, "net_moment_μB_per_formula_unit": 2.0, "formation_energy_with_spin_orbit_eV_per_atom": -1.504, "band_gap_with_spin_orbit_eV": 0.0, "states_at_fermi_level_with_spin_orbit_per_eV_per_atom": 0.37, "dimensions_of_bonding": 3, "is_polar": false, "nearest_neighbours_Å": {"Ir–O": 1.9, "In–O": 2.16, "Ca–O": 2.37}, "neighbours": {"Ca": "6 O at 2.37 Å [CaO₆ octahedron]", "In": "6 O at 2.16 Å [InO₆ octahedron, angles 74 to 97°]", "Ir": "6 O at 1.90 Å [IrO₆ octahedron]", "O": "1 Ir at 1.90 Å, 1 In at 2.16 Å and 1 Ca at 2.37 Å"}, "shortest_distances_of_other_pairs_Å": {"In–Ir": 3.11, "Ca–In": 3.92, "Ca–Ir": 3.92}, "lowest_mixture_of_other_formulas": [{"formula": "Ca2Ir2O7", "space_group": "Fd-3m", "share_of_atoms": 0.611, "formation_energy_eV_per_atom": -1.795, "structure_is_from": "Alexandria"}, {"formula": "In2O3", "space_group": "Ia-3", "share_of_atoms": 0.278, "formation_energy_eV_per_atom": -1.851, "structure_is_from": "the Materials Project"}, {"formula": "O2", "space_group": "C2/m", "share_of_atoms": 0.111, "formation_energy_eV_per_atom": -0.028, "structure_is_from": "the Materials Project"}], "energy_above_that_mixture_meV_per_atom": 120}, "notes_on_the_results": {"notes": ["Through its 6 O, Ca shares corners with 6 In and 6 Ir. Through its 6 O, In shares edges with 3 Ir, and corners with 6 Ca. Through its 6 O, Ir shares edges with 3 In, and corners with 6 Ca.", "The formation energy is relative to fcc Ca, tetragonal In, fcc Ir and O₂ molecules.", "The Ir ions lie on a symmetry axis and, by a rough count from the net moment, may have their d level partly filled. Uniform strains that split it led to no clearly lower state, but no run started from a Jahn–Teller distortion that alternates from ion to ion. So r²SCAN could have missed a gap that needs such a distortion, or an order of the orbitals or charges.", "With spin–orbit coupling, Ir's spin density can point many ways within each atom, and r²SCAN has no unique form for that. The run with it takes the locally collinear form, which follows the spin's direction at each point. The gap and Ir's spin can depend strongly on that choice, and on the code. The projected form, which is our DFT code's default and takes only the spin along one axis, tends to give narrower gaps, and the multicollinear form wider ones. None is known to be the most accurate. We haven't tested this form's energies or densities of states against another code."]}, "run_times": {"relaxation_and_ground_state": ["The learned potential PET-MAD, first guess at the structure, which DFT may not use (18 atoms): 10 s on 4 vCPUs (AMD EPYC).", "Our DFT code, r²SCAN single point, 5 runs (18 atoms): from 12 s (48 k-points, spin-polarised) to 27 s (144 k-points, spin-polarised, light settings) on 4 vCPUs (AMD EPYC), summing to 85 s.", "Our DFT code, r²SCAN single point, 10 runs (spin-polarised): from 9 s (18 atoms, 75 k-points, light settings) to 78 s (36 atoms, 300 k-points) on 16 vCPUs (AMD EPYC), summing to 4.3 min.", "Our DFT code, r²SCAN relaxation, 4 runs (spin-polarised): from 17 s (18 atoms, 196 k-points, 6 steps) to 38 s (36 atoms, 90 k-points, 5 steps) on 16 vCPUs (AMD EPYC), summing to 1.9 min.", "Our DFT code, r²SCAN single point with band energies, 2 runs (18 atoms, 600 k-points, spin-polarised): 16 s (bands at 9 k-points) and 34 s (bands at 123 k-points) on 16 vCPUs (AMD EPYC).", "Our DFT code, r²SCAN single point (18 atoms, 75 k-points, with the density of states on a finer mesh, spin-polarised): 3.6 min on 4 vCPUs (Intel Xeon).", "Our DFT code, r²SCAN+SOC single point (18 atoms, 75 k-points, with the density of states on a finer mesh): 8.9 min on 4 vCPUs (Intel Xeon).", "Together these used 2.8 vCPU-hours."]}}